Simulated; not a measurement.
{"material": "perovskite CaZrO₃, as a (110) film at −2% biaxial strain", "wanted": "its permittivity, soft modes and gap, as a capacitor's dielectric", "series": ["perovskite CaMO₃, as a (110) film at −2% biaxial strain: M changes", "perovskite CaZrO₃, as a (hkl) film at −2% biaxial strain: the film's plane changes", "perovskite AZrO₃, as a (110) film at −2% biaxial strain: A changes", "perovskite CaZrO₃, as a (110) film under biaxial strain: the strain changes"], "method": "Plane-wave PAW DFT in VASP 6.6.1 (a patched build, r10 and r13), at 0 K and without spin, in a neutral periodic cell, Ca₄Zr₄O₁₂. It has a cutoff of 600 eV, mostly the GW potentials, a correction for Pulay stress, and 16 k-points, moved a quarter of a step off Γ. The learned potential PET-MAD searched for distortions from 34 shaken starts, in 2 orientations, and PBEsol relaxed its lowest minimum. Each functional relaxed the atoms and the lattice itself, and went on downhill wherever a vibration at Γ was unstable, alone or with a strain, whose stiffness was taken from the learned potential. So only distortions with this cell's period were tried. The film is a bulk cell with no surfaces, which can stretch and shear out of its plane. Its strain is counted from the stress-free cell's lattice in the same functional, made cubic at its own volume, and is positive in tension. Force constants are by central differences: along all 57 directions in PBEsol, and along the soft and polar ones (10 in r²SCAN+rVV10 and 11 in the LDA) in the others, with PBEsol's between the rest. Optical permittivities and Born charges are by perturbation theory, which VASP doesn't have for meta-GGAs. So each permittivity that is labelled r²SCAN+rVV10 has that functional's structure and forces, but PBEsol's optical part and Born charges on that structure. For fields of 1 MV/cm, the atoms are relaxed at fixed strain under the field's forces on their zero-field Born charges, with the symmetry that the field leaves. Gaps are on a finer mesh through Γ. A hybrid's is for the r²SCAN+rVV10 structure, as PBEsol's gap there plus the hybrid's change from it on a coarse mesh. The dielectric-dependent hybrid is PBE0 with its share of exact exchange set to 1 over PBEsol's mean optical permittivity there. In PBEsol and the LDA the force constants and the relaxations in a field have a real-space grid twice as fine as the structure's, since the force on Zr is sensitive to it.", "definitions": "Permittivities are relative and at fixed strain, for one domain with classical ions at 0 K, and have no part from moving walls, hopping defects or carriers. a, b and c are the conventional axes of the ideal perovskite structure, as this cell deforms them. Where it shears them, values along a, b and c are along the three perpendicular directions that lie nearest to them. A mean is a third of the trace. A numerical range is for every force constant being 0.1 eV/Å² stiffer or softer, and a permittivity is given as over a value where a direction that carries a dipole is too flat to resolve. The permittivity between two fields is the change in electric displacement over the change in field, each applied to the relaxed cell. An axis's soft mode is the lowest transverse vibration that gives at least a tenth of the ions' permittivity along it, or else the one that gives most. Where several give about a tenth, a slight change in the forces can change which that is. Even with no strain, a film's plane can split equal vibrations, and so their share. A negative frequency is an imaginary one. A polar distortion is one that allows a polarisation which the ions on their ideal sites wouldn't, and may be only a dopant's off-centring. Shifts are from the nearest ideal sites, less the anions' mean shift. Their polarisation has no part from the electrons, and includes that of the atoms that move around a dopant or vacancy, which isn't ferroelectricity. Space groups hold within 0.012 Å, and coordinations are Hoppe's effective ones. A cell's framework is the bonds of the cations on Zr's sites, up to 1.3 times each one's mean length. The cell counts as its phase while it keeps most of the ideal framework's bonds, gains few others, and keeps roughly its shape, so it may be tilted, distorted, or rebuilt around a dopant.", "known_errors": ["Against measurements, where the first method is judged by marks that were set beforehand. In these checks alone, a cell with any polar distortion counts as having a 1/ε of 0, since none of the measured crystals is ferroelectric.", "1/ε of zirconates, hafnates, scandates and like perovskites at room temperature, in r²SCAN+rVV10, PBEsol and the LDA: 22 values are off by a mean 10%, 13% and 11%, or with signs −2.5%, −8% and −2.3% (mark 20%). That passes.", "1/ε between undoped oxides or their axes, in r²SCAN+rVV10, PBEsol and the LDA: 20 changes are off by 23%, 24% and 26% of their mean size (mark 50%); the sign is right in 20, 20 and 20 of 20 (mark 80%). That passes. Scored again afterwards, with each polar cell's own permittivity: 20 changes are off by 24%, 26% and 26% of their mean size; the sign is right in 20, 19 and 20 of 20.", "Anatase's soft mode under strain, with no measurement on strained rutile, in r²SCAN+rVV10, PBEsol and the LDA: 3 changes are off by 113%, 121% and 62% of their mean size (mark 50%); the sign is right in 3, 3 and 3 of 3 (mark 100%). That misses.", "The permittivity in a field has no check against measurements for such oxides.", "Undoped oxides' soft modes at room temperature, in r²SCAN+rVV10, PBEsol and the LDA: 11 values are off by a mean 17%, 27% and 15%, or with signs −14%, −27% and −9% (mark 15%). That misses.", "Lattice constants from rutile to RuO₂, IrO₂ and SnO₂, in r²SCAN+rVV10, PBEsol and the LDA: 6 changes are off by 10%, 17% and 16% of their mean size (mark 20%); the sign is right in 6, 6 and 6 of 6 (mark 100%). That passes.", "Undoped oxides' lattice constants at room temperature, in r²SCAN+rVV10, PBEsol and the LDA: 12 values are off by a mean 0.2%, 0.3% and 1.2%, or with signs −0.2%, −0.3% and −1.2% (mark 0.5%). That passes.", "Undoped oxides' optical permittivity, which for the first method is PBEsol's on its structure, in r²SCAN+rVV10, PBEsol and the LDA: 7 values are off by a mean 15%, 16% and 15%, or with signs 15%, 16% and 15% (mark 10%). That misses.", "Undoped oxides' gaps, mostly optical ones, in HSE06, the dielectric-dependent hybrid, r²SCAN+rVV10, PBEsol and the LDA: 18 values are off by a mean 8%, 6%, 29%, 42% and 40%, or with signs −2.6%, 3.0%, −29%, −42% and −40% (mark 10%); 11 changes are off by 38%, 20%, 38%, 48% and 43% of their mean size (mark 50%); the sign is right in 10, 11, 10, 9 and 10 of 11 (mark 80%). That passes.", "A ferroelectric cell's permittivity is that of one frozen domain. So a dopant or strain that makes it more polar can lower it here, and yet raise it at room temperature, by bringing the Curie point nearer. No such permittivity has a check against measurements.", "A finer k-mesh moved a soft mode's force constant by up to 0.1 eV/Å² in rutile, anatase and SrTiO₃, which is about 3% of a permittivity of 100, and 30% of one of 1,000. Equivalent axes can differ by as much. Four cases were repeated whole on finer meshes, which moved their gaps by under 1%.", "In the first 63 repeats in Quantum ESPRESSO, with other potentials, PBEsol's 1/ε differed by a median 3%. Soft crystals differed more: KTaO₃'s permittivity was about 330 here and 2,500 there, and BaO's 109 and 75.", "The learned potential slightly favours polar forms. Of the first 135 cells that were searched again from another seed, two ended lower, by 1 and 4 meV per formula unit. "], "static_permittivity_normal_to_the_film": {"r²SCAN+rVV10": 29.3, "PBEsol": 31.2, "LDA": 28.3}, "static_permittivity_along_a_b_c": {"r²SCAN+rVV10": [28.6, 28.6, 35.1], "PBEsol": [30.7, 30.7, 38.5], "LDA": [27.9, 27.9, 36.4]}, "mean_static_permittivity": {"r²SCAN+rVV10": 30.8, "PBEsol": 33.3, "LDA": 30.7}, "principal_static_permittivities": {"r²SCAN+rVV10": [28.0, 29.3, 35.1], "PBEsol": [30.2, 31.2, 38.5], "LDA": [27.4, 28.3, 36.4]}, "optical_permittivity_along_a_b_c": {"PBEsol on the r²SCAN+rVV10 structure": [4.73, 4.73, 4.61], "PBEsol": [4.73, 4.73, 4.61], "LDA": [4.74, 4.74, 4.61]}, "normal to the film": {"static_permittivity's_numerical_range": {"r²SCAN+rVV10": [28.9, 29.8], "PBEsol": [30.7, 31.8], "LDA": [27.9, 28.8]}, "permittivity_between_fields_of_±1_MV_per_cm": {"r²SCAN+rVV10": 29.2, "PBEsol": 31.2, "LDA": 28.3}, "polarisation_gained_in_each_field_uC_per_cm2": {"r²SCAN+rVV10": [2.49, 2.49], "PBEsol": [2.67, 2.67], "LDA": [2.42, 2.42]}, "energy_stored_in_each_field_J_per_cm3": {"r²SCAN+rVV10": [1.24, 1.24], "PBEsol": [1.33, 1.33], "LDA": [1.2, 1.2]}}, "soft_mode_along_a_b_c_per_cm": {"r²SCAN+rVV10": [199, 199, 107], "PBEsol": [189, 189, 102], "LDA": [195, 195, 102]}, "its_share_of_the_ions'_permittivity": {"r²SCAN+rVV10": [0.15, 0.15, 0.38], "PBEsol": [0.17, 0.17, 0.43], "LDA": [0.18, 0.18, 0.43]}, "the_cell's_lowest_and_highest_optical_vibration_per_cm": {"PBEsol": [99, 770]}, "gap_eV": {"r²SCAN+rVV10": 4.56, "PBEsol": 3.99, "LDA": 4.0, "HSE06": 5.66, "dielectric-dependent hybrid": 6.06}, "dielectric-dependent_hybrid's_share_of_exact_exchange": 0.213, "space_group": {"r²SCAN+rVV10": "Pnma", "PBEsol": "Pnma", "LDA": "Pnma"}, "a_b_c_A": {"r²SCAN+rVV10": [4.011, 4.011, 3.919], "PBEsol": [4.002, 4.002, 3.911], "LDA": [3.967, 3.967, 3.875]}, "angles_deg": {"r²SCAN+rVV10": [90.0, 90.0, 87.4], "PBEsol": [90.0, 90.0, 87.4], "LDA": [90.0, 90.0, 87.4]}, "volume_per_formula_unit_A3": {"r²SCAN+rVV10": 62.98, "PBEsol": 62.57, "LDA": 60.93}, "mean_polar_shift_of_Zr_along_a_b_c_A": {"r²SCAN+rVV10": [0.0, 0.0, 0.0], "PBEsol": [0.0, 0.0, 0.0], "LDA": [0.0, 0.0, 0.0]}, "mean_angle_at_the_anions_that_join_octahedra_deg": {"r²SCAN+rVV10": 144.3, "PBEsol": 144.3, "LDA": 143.4}, "as_a_film": {"normal_along_a_b_c": [0.71, 0.71, 0.0], "mean_stress_in_the_plane_GPa": {"r²SCAN+rVV10": -3.7, "PBEsol": -3.6, "LDA": -3.6}, "energy_over_the_stress-free_cell_meV_per_formula_unit": {"r²SCAN+rVV10": 22.1, "PBEsol": 21.0, "LDA": 20.1}}, "what_explains_them_in_r²SCAN+rVV10": {"by_element": {"Ca": {"mean_bond_A": 2.427, "shortest_bond_A": 2.293, "coordination": 6.4, "largest_shift_A": 0.33, "mean_PBEsol_born_charge_along_a_b_c_e": [2.45, 2.45, 2.33]}, "Zr": {"mean_bond_A": 2.09, "shortest_bond_A": 2.075, "coordination": 6.0, "largest_shift_A": 0.0, "mean_PBEsol_born_charge_along_a_b_c_e": [5.83, 5.83, 5.76]}, "O": {"largest_shift_A": 0.68, "mean_PBEsol_born_charge_along_a_b_c_e": [-2.76, -2.76, -2.7]}}, "framework's_bonds": {"ideal": 24, "lost": 0, "new": 0}, "valence_edge": {"over_the_mean_potential_at_the_oxygen_cores_eV": 121.47, "elements'_shares": {"O": 0.96}}, "conduction_edge": {"over_the_mean_potential_at_the_oxygen_cores_eV": 126.03, "elements'_shares": {"Zr": 0.87, "O": 0.08, "Ca": 0.05}}}, "changes": {"from": "perovskite CaZrO₃, as a (110) film at 0% biaxial strain", "1000 over the static permittivity normal to the film": {"r²SCAN+rVV10": 11.4, "PBEsol": 12.7, "LDA": 14.3, "methods_agree_on_the_sign": "yes"}, "1000 over the mean static permittivity": {"r²SCAN+rVV10": 6.5, "PBEsol": 7.1, "LDA": 7.4, "methods_agree_on_the_sign": "yes"}, "the permittivity between fields of ±1 MV/cm normal to the film": {"r²SCAN+rVV10": -14.9, "PBEsol": -20.3, "LDA": -20.5, "methods_agree_on_the_sign": "yes"}, "the gap, in eV": {"r²SCAN+rVV10": 0.03, "PBEsol": 0.03, "LDA": 0.01, "HSE06": 0.03, "dielectric-dependent hybrid": 0.02, "methods_agree_on_the_sign": "too close to tell"}}, "r²SCAN+rVV10_structure": {"cell_A": [[4.1, 4.1, 0.0], [3.919, -3.919, 0.0], [0.0, 0.0, -7.839]], "fractional_positions": {"Ca": "0.0551 0.9860 0.5000; 0.9449 0.0140 0.0000; 0.5551 0.5140 0.5000; 0.4449 0.4860 0.0000", "Zr": "0.0000 0.5000 0.7500; 0.0000 0.5000 0.2500; 0.5000 0.0000 0.7500; 0.5000 0.0000 0.2500", "O": "0.9552 0.3862 0.5000; 0.0448 0.6138 0.0000; 0.1999 0.1965 0.8086; 0.4552 0.1138 0.5000; 0.1999 0.1965 0.1914; 0.5448 0.8862 0.0000; 0.3001 0.6965 0.6914; 0.3001 0.6965 0.3086; 0.6999 0.3035 0.8086; 0.8001 0.8035 0.6914; 0.6999 0.3035 0.1914; 0.8001 0.8035 0.3086"}}, "run_times": ["a search with the learned potential PET-MAD, 2 runs (20 atoms): 62 to 64 s each on 16 vCPUs (AMD EPYC).", "PBEsol relaxation in VASP, 4 runs (20 atoms): 86 to 156 s each on 16 vCPUs (AMD EPYC, Intel Xeon).", "PBEsol forces on displaced atoms in VASP, 6 runs (20 atoms): 560 to 921 s each on 16 vCPUs (AMD EPYC, Intel Xeon).", "r²SCAN+rVV10 relaxation in VASP, 2 runs (20 atoms): 686 to 905 s each on 16 vCPUs (AMD EPYC).", "PBEsol permittivity and Born charges by perturbation theory in VASP, 3 runs (20 atoms): 492 to 764 s each on 16 vCPUs (AMD EPYC).", "r²SCAN+rVV10 forces on displaced atoms in VASP, 5 runs (20 atoms): 467 to 969 s each on 16 vCPUs (AMD EPYC, Intel Xeon).", "r²SCAN+rVV10 relaxation under constant forces in VASP (20 atoms): 852 s on 16 vCPUs (AMD EPYC).", "r²SCAN+rVV10 levels on a fine mesh in VASP (20 atoms): 296 s on 16 vCPUs (AMD EPYC).", "PBEsol relaxation under constant forces in VASP (20 atoms): 295 s on 16 vCPUs (AMD EPYC).", "PBEsol levels on a fine mesh in VASP, 3 runs (20 atoms): 126 to 240 s each on 16 vCPUs (AMD EPYC).", "LDA relaxation in VASP, 2 runs (20 atoms): 146 to 154 s each on 16 vCPUs (AMD EPYC).", "LDA forces on displaced atoms in VASP, 4 runs (20 atoms): 189 to 1,042 s each on 16 vCPUs (AMD EPYC).", "LDA permittivity and Born charges by perturbation theory in VASP (20 atoms): 457 s on 16 vCPUs (AMD EPYC).", "LDA relaxation under constant forces in VASP (20 atoms): 257 s on 16 vCPUs (AMD EPYC).", "LDA levels on a fine mesh in VASP (20 atoms): 166 s on 16 vCPUs (AMD EPYC).", "HSE06 single point in VASP, 2 runs (20 atoms): 296 to 498 s each on 32 vCPUs (AMD EPYC).", "dielectric-dependent hybrid single point in VASP (20 atoms): 462 s on 32 vCPUs (AMD EPYC)."]}